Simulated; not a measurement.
{"formula": "MoMnCo6", "space_group": "Pmm2", "property": "altermagnetism and spin splitting", "method": {"name": "r²SCAN", "program": "dft", "known_error": "Its classing of a given order agreed with a second analysis for all 137 antiferromagnets in our tests, so it is as sure as the calculated order and structure."}, "notes": ["The remaining notes are on the crystal's structure and ground state.", "r²SCAN puts the magnetic metals Cr, Fe and Co too low in energy beside many of their compounds, so one that has been made can seem unstable, most of all where that element is among its competing phases.", "r²SCAN can give a metal moments that are too large, or that the real one lacks, and can choose the wrong order."], "caution": "The crystal's structure or ground state is in some doubt; see the notes after the results.", "values": {"is_altermagnet": false, "largest_spin_moment_within_a_sphere_μB": 3.32}, "structure": {"cell": {"a": 4.106, "b": 5.024, "c": 4.477}, "sites": [["Mo", "1a", 0, 0, 0], ["Mn", "1d", 0.5, 0.5, 0.2787], ["Co", "1b", 0, 0.5, 0.9731], ["Co", "1c", 0.5, 0, 0.3362], ["Co", "2g", 0, 0.2557, 0.4965], ["Co", "2h", 0.5, 0.2485, 0.7938]], "relaxed_in": "r²SCAN", "starting_structure": "a calculated one from the Alexandria database"}, "ground_state": {"method": "r²SCAN", "program": "dft", "energy_above_hull_meV_per_atom": 185, "magnetic_order": "antiferromagnetic"}, "notes_on_the_results": {"notes": ["In the calculated order, spins are parallel out to 2.50 Å, and opposed in all of the Co2–Mn pairs at 2.53 Å and in none of the Co2–Co3 pairs at 2.53 Å. An element's sites are numbered as they come in the structure. The real crystal's pattern can be another.", "It isn't an altermagnet, since a translation takes one spin's atoms to the other's, which makes the two spins' bands the same at every k-point. None of the orders that were searched is one.", "The remaining notes are on the crystal's structure and ground state.", "Against the structure on which the magnetic orders were first compared, the lowest one's relaxation strains the crystal by up to 2.5% and shifts atoms by up to 0.10 Å."]}}